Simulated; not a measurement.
{"formula": "LuVO4", "space_group": "I4_1/a", "property": "point defect", "of": {"defect": "Lu on V's site"}, "method": {"name": "r²SCAN supercell at one k-point, searched from several starting structures in PBEsol, relaxed in VASP, given its energies by single points in our DFT code, corrected for its size, and set against HSE06's band edges", "program": "VASP 6.6.1 for the supercells' structures, with our DFT code for their energies, our DFT code for the band edges and the permittivity, and pydefect 0.10.1 for the correction", "known_error": "This sort of defect wasn't checked systematically, but donors' levels deeper than 0.1 eV were 0.4 eV from measured ones on average, and anion vacancies' 0.6 eV, and localised holes were up to 0.8 eV too deep; formation energies were 0.5 eV off for Schottky and Frenkel pairs, nearly all in halides, and a like calculation of neutral oxygen vacancies was 0.8 eV off. All those tests but the oxygen vacancies' had VASP's energies for the supercells, and not our DFT code's. The cells weren't relaxed again in our DFT code, which would usually change the energies only slightly. A capture's relaxation and emission peak are more sensitive to that."}, "notes": ["Charges from +4 to −2 were calculated, in a supercell of 60 atoms whose images lie 9.6 Å apart. There, at one mean-value k-point, away from Γ, VASP relaxed 27 defect structures with PBEsol, and then, with r²SCAN, the best at each charge that the defect held. A relaxation stops, often at its first step in the second functional, once it is predicted to gain under 4 meV more in the first or 8 meV in the second, and that gain is counted. One that runs out of steps may have up to 50 meV left. The size correction (after Kumagai and Oba) uses a static permittivity of 12.2 to 17.7 by axis.", "Each charge's spin was chosen at a k-point that splits degenerate levels, and in PBEsol unless another came close there, so a higher one may be the true one. Only the nearest neighbours are listed, so longer bonds may be left out. In such a compound of V, HSE06's gap may be too wide as well as too narrow, and the levels' depths err with it. The edges' error also passes into the formation energies of charged states, and of those with a shallow or localised carrier.", "The remaining notes are on the crystal's structure and ground state.", "A real form can lie above another if it is made at high pressure or temperature. DFT can also misrank two forms, as r²SCAN puts rutile above anatase, and hcp Co above bcc.", "In our tests on thirteen oxides of pentavalent V, the gap in r²SCAN was from 13% narrower than the measured one to 30% wider, and more often wider."], "caution": "Some of these results are doubtful; see the notes after them.", "values": {"host_band_gap_eV": 4.17, "stable_charges": null, "transition_levels": [{"charges": "+4/+3", "above_valence_band_eV": null, "below_conduction_band_eV": null}, {"charges": "+3/0", "above_valence_band_eV": null, "below_conduction_band_eV": null}, {"charges": "0/-1", "above_valence_band_eV": null, "below_conduction_band_eV": null}, {"charges": "-1/-2", "above_valence_band_eV": 1.62, "below_conduction_band_eV": 2.55, "kind": "hole localised at the defect"}], "formation_energy_with_fermi_level_at_valence_band_top_eV": {"+4": null, "+3": 0.62, "+1": 3.14, "0": null, "-1": 5.23, "-2": 6.85}, "formation_energy_with_fermi_level_in_mid_gap_eV": 2.68, "growth_for_these_energies": {"favours_the_defect": "most", "chemical_potentials_from_elements_at_0_K_eV": {"Lu": -8.0, "V": -6.96}, "in_equilibrium_with": ["O₂ gas at 1000 K and 1 bar", "solid Lu₂O₃ from the Materials Project"]}, "opposite_growth": {"chemical_potentials_from_elements_at_0_K_eV": {"Lu": -7.59, "V": -3.98}, "in_equilibrium_with": ["solid V₉O₁₇", "solid V₆O₁₃ from the Materials Project"], "adds_to_formation_energy_eV": 2.57}, "unpaired_electrons": {"+4": 2, "+3": 1, "0": null, "-1": 1, "-2": 0}, "capture_of_a_carrier": {"charge_before": -1, "captures": "electron", "zero_phonon_line_eV": 2.55, "relaxation_energy_eV": 0.96, "mean_phonon_energy_meV": 56, "huang_rhys_factor": 17.4, "classical_barrier_to_nonradiative_capture_eV": 0.65, "emission_peak_if_radiative_eV": 1.59, "emission_width_at_300_K_eV": 0.61}}, "structure": {"origin_choice": 2, "cell": {"a": 4.97, "c": 10.991}, "sites": [["Lu", "4a", 0, 0.25, 0.125], ["V", "4b", 0, 0.25, 0.625], ["O", "16f", 0.1502, 0.006, 0.2938]], "relaxed_in": "r²SCAN", "starting_structure": "a calculated one from the Materials Project"}, "ground_state": {"method": "r²SCAN", "program": "our DFT code", "energy_above_hull_meV_per_atom": 21, "magnetic_order": "none"}, "notes_on_the_results": {"notes": ["Aligned by the mean electrostatic potential, HSE06's valence-band top lies 0.71 eV below r²SCAN's, and its conduction-band bottom 0.56 eV above r²SCAN's, whose gap is 2.91 eV with the supercell's settings. Unless it is said below, a deep level stays put while those edges move, so its depth changes by that edge's shift.", "The formation energies and levels are from single points in our DFT code with r²SCAN, at the same k-point, on the structures that VASP relaxed: the perfect cell's and the defect's at charges of +4, +3, +2, +1, 0, −1 and −2, and also as the trapped hole distorts it. The elements' energies are our DFT code's too, as the chemical potentials are. The structures, the spins, the orbitals that decide which states count and the relaxation that follows a capture are VASP's. So are r²SCAN's own gap and band edges above, and the energy by which the perfect crystal traps a carrier, which therefore compares only roughly with the energies here.", "The level (0/−1) isn't settled, since if the localised hole comes out too deep, it comes out too near the valence band. At the level (−1/−2) the hole is localised on a single O (one with 3 Lu and 1 V neighbours). Its energy is taken from the orbital that it empties, in the distorted cell with that orbital filled, since r²SCAN would spread it out, and moves with the valence-band top from r²SCAN to HSE06.", "At a charge of −2, it has 4 O at 2.08 Å, where V had 4 O at 1.72 Å. At a charge of 0, with two unpaired electrons and 65% of the atoms' spin on six O, it has 4 O at 2.09 Å, where V had 4 O at 1.72 Å. At a charge of +3, with one unpaired electron and 64% of the atoms' spin on three O, it has 4 O at 2.07 to 2.26 Å, where V had 4 O at 1.72 Å, and two O have formed a bond of 1.49 Å. At a charge of +4, with two unpaired electrons and 79% of the atoms' spin on four O, it has 8 O at 2.14 to 2.55 Å, where V had 4 O at 1.72 Å, and two O have formed a bond of 1.49 Å. At a charge of −1 the defect has the localised hole. 57% of its orbital is on one O, with 16% on another O and 6% on one Lu nearby. The first O's 3 bonds to Lu, of 2.08 to 2.16 Å, lengthen by between 0.05 and 0.08 Å, and its bond to V, of 2.45 Å, lengthens by 0.17 Å. Farther out, one O at 2.48 Å moves most, by 0.21 Å inwards.", "At a charge of −1 the defect can capture an electron from the conduction-band bottom, which frees 2.55 eV. The atoms then move, by 2.9 amu^½ Å in mass-weighted distance, and give 0.96 eV to phonons, so the emission peaks at 1.59 eV. Of that relaxation, 0.34 eV is the correction for the cell's size, mostly for the ions' polarisation beyond it. The motion and its forces are only those within the cell. By the forces that set off that motion, the phonons' mean energy is 56 meV, and so the Huang–Rhys factor is 17. That makes the band 0.54 eV wide at half its height in the cold, and 0.61 eV at 300 K. The two states' parabolas cross 0.65 eV up, which is the classical barrier to capture without light. Any error in HSE06's gap passes into these energies. Stiff modes rule the phonons' mean energy, so the Huang–Rhys factor is a lower bound. The electron is taken from its band's edge, though by this method it first traps itself in this crystal, by 0.50 eV, which would lower the zero-phonon line by as much. In our tests in GaN, this method's emission peaks were 0.15 to 0.9 eV too low.", "This method gives each carrier all of its band edge's move from r²SCAN to HSE06, or none of it, though a carrier may really take a part. Carriers that several atoms near the defect share are given none, which may leave the calculated state too low at a charge of +4, +3, +2, +1 and 0. So the energy at a charge of +4, +2 or 0 turns on that, and isn't settled. That leaves the list of stable charges and the levels (+4/+3), (+3/0) and (0/−1) unsettled.", "By this method a hole also traps itself in the perfect crystal, by 0.23 eV, so no more than the rest of its depth binds it to the defect.", "O₂ is taken as no richer than at 1000 K and 1 bar, and all else is at 0 K. With the Fermi level near enough to the conduction-band bottom its energy is below zero, so it would form until it had pushed the Fermi level back. The supercell's shape and volume were held, and the strain around this Lu reaches its images, so the formation energies may be too high or too low.", "With two or more holes, this defect may have a lower structure than the search found, since two O atoms can then bond, and not every pair was tried. So the values that this is likeliest to change aren't given, and the others are for the structures that were found.", "The remaining notes are on the crystal's structure and ground state.", "The crystal's relaxation began in space group C2/c with 12 atoms in the primitive cell, and ended within 0.03 Å of the higher symmetry of space group I4_1/a.", "The crystal lies 21 meV per atom above another structure of this formula, a measured one (COD 9013518) in space group I4_1/amd."]}, "run_times": {"this_property": ["Our DFT code, r²SCAN single point, 10 runs: from 6 s (12 atoms, 75 k-points) to 2.1 min (60 atoms, 1 k-point, spin-polarised) on 4 vCPUs, summing to 11 min.", "Our DFT code, HSE06 single point with band energies (12 atoms, 75 k-points, bands at 2 k-points): 39 s on 16 vCPUs (AMD EPYC).", "Our DFT code, r²SCAN single point with band energies, 2 runs (12 atoms, 128 k-points): 9 s (bands at 4 k-points) and 10 s (bands at 15 k-points) on 4 vCPUs.", "Our DFT code, r²SCAN DFPT Γ-point phonons, permittivity and Born charges with their ground state (12 atoms, 128 k-points, further k-points of its own for the field's response): 24 s on 16 vCPUs (AMD EPYC).", "pydefect, finite-size charge corrections, 34 runs: 2 to 4 s each on 4 vCPUs, summing to 93 s.", "Its runs, timed or not, include those on the perfect crystal, and any on an element, but not those behind its hull of competing phases."]}}